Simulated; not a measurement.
{"formula": "Al2IrO6", "space_group": "P4_2/mnm", "property": "surface energy and work function", "of": {"face": "(1 1 0)", "termination": "O (out of 3 O), with 2 O (out of 3 O) at 0.65 Å and Al4Ir2O6 at 1.89 Å beneath it as cut"}, "method": {"name": "r²SCAN on a slab", "program": "dft", "known_error": "In our r²SCAN tests on four faces of Fe and Ni, work functions were 0.25 to 1.0 eV too low, and Fe's mean surface energy matched measurement; other magnets' are untested."}, "notes": ["Those differ slightly, which adds to the error of any difference between the runs, and can by itself fail a check.", "The slab was started in the crystal's magnetic order, and no other was tried at the face.", "The surface stress is rough: in our test on one face of a metal, it went from 0.8 to 1.9 N/m with the mesh and the thickness.", "The moments are sizes, for each element's outermost atoms, however deep those lie. Each is within a sphere whose radius is about 0.4 of its atom's shortest bond, so a change in that bond at the face changes the value by that alone.", "The cut isn't flat, but goes round some atoms.", "The cut breaks 14.6 Al–O (1.87 to 1.92 Å) bonds per nm², for the two new faces together.", "The slab is bare and stoichiometric. A learned potential (PET-OMat) chose its cut and starting positions, from which r²SCAN relaxed it. A reconstruction may have been missed, and no other thickness was tried.", "The values leave out spin–orbit coupling.", "The remaining notes are on the crystal's structure and ground state.", "Without a U, r²SCAN can turn an insulating oxide or halide with moments into a metal.", "The magnetic orders were compared without spin–orbit coupling, which is strong on Ir, and can change which is lowest.", "r²SCAN can give a metal moments that are too large, or that the real one lacks, and can choose the wrong order."], "values": {"surface_energy_J_per_m2": 1.0, "work_function_eV": 6.92, "tensile_surface_stress_averaged_over_directions_N_per_m": 1.6, "outer_atoms_move_out_from_slab_middle_A": {"O": 0.0}, "moment_within_spheres_of_topmost_atoms_μB": {"Ir": {"least": 0.13, "greatest": 0.92}}, "their_moment_within_spheres_in_the_crystal_μB": {"Ir": 0.33}}, "structure": {"cell": {"a": 4.398, "c": 8.813}, "sites": [["Al", "4e", 0, 0, 0.332], ["Ir", "2a", 0, 0, 0], ["O", "4f", 0.3031, 0.3031, 0], ["O", "8j", 0.301, 0.301, 0.3299]], "relaxed_in": "r²SCAN", "starting_structure": "a calculated one from the Alexandria database", "slab": {"atoms": 72, "thickness_A": 12.4, "surface_cell": {"a": 6.22, "b": 8.81, "gamma": 90.0}}}, "ground_state": {"method": "r²SCAN", "program": "dft", "energy_above_hull_meV_per_atom": 42, "magnetic_order": "antiferromagnetic"}, "run_times": {"this_property": ["The learned potential PET-OMat, first guess at the structure, which DFT may not use (36 atoms): 10 s on 4 vCPUs (Intel Xeon).", "The learned potential PET-OMat, screening and relaxations of candidate slabs, 5 runs: from 11 s (at most 96 atoms) to 15 min (at most 200 atoms, 8 faces) on 16 vCPUs, summing to 21 min.", "r²SCAN relaxation in a fixed cell (72 atoms, 30 k-points, spin-polarised, cell with vacuum, 8 steps): 9 s on one H100 GPU.", "r²SCAN relaxation in a fixed cell, 3 runs (spin-polarised, cell with vacuum): from 94 s (72 atoms, 36 k-points, 5 steps) to 9.5 min (108 atoms, 25 k-points, 8 steps) on 16 vCPUs (AMD EPYC), summing to 15 min.", "r²SCAN single point, 7 runs (spin-polarised): from 40 s (36 atoms, 648 k-points) to 7.9 min (108 atoms, 49 k-points, cell with vacuum) on 16 vCPUs (AMD EPYC), summing to 23 min.", "r²SCAN single point with band energies, 2 runs (bands at 16 k-points, spin-polarised, cell with vacuum): 1.7 min (72 atoms, 81 k-points) and 8.0 min (108 atoms, 49 k-points) on 16 vCPUs (AMD EPYC).", "r²SCAN single point with band energies (108 atoms, 49 k-points, bands at 16 k-points, spin-polarised, cell with vacuum): 90 min on 16 vCPUs (AMD EPYC).", "Together these used 42 vCPU-hours and 9 s of an H100.", "These runs were for 4 cuts of its faces together."]}}